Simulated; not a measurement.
{"formula": "C18H16Cl2", "space_group": "P-1", "property": "spin–orbit splittings at the band edges", "method": {"name": "r²SCAN with spin–orbit coupling", "program": "dft", "known_error": "In our tests on 11 semiconductors with no atom heavier than tellurium, r²SCAN's split-off energies were typically 5% under the measured ones (in Carrier and Wei, arXiv:cond-mat/0403409), while its gaps are usually too narrow, and its spin splittings have had only one test against measurement (Sakano et al., arXiv:1205.3005)."}, "notes": ["The bands, and so the gap, were made self-consistent with spin–orbit coupling, with no atom moved.", "The crystal has an inversion, which with time reversal keeps every level twofold, so no band's spins are split.", "Coordinates of k are in the reciprocal axes of the conventional cell.", "The remaining notes are on the crystal's structure and ground state.", "In a crystal of molecules, the gap in r²SCAN+rVV10 was typically 35 to 45% narrower than by G₀W₀ in our tests."], "values": {"r²SCAN_gap_without_the_coupling_eV": 3.25, "r²SCAN_gap_with_the_coupling_eV": 3.25, "valence_top_at": "zone-boundary point k = (0, 0.5, 0.5)", "conduction_bottom_at": "zone-boundary point k = (0.5, 0, 0.5)", "valence_spin_splitting_meV": 0, "valence_spin_splitting_coefficient_α_eV_Å": 0, "conduction_spin_splitting_meV": 0, "conduction_spin_splitting_coefficient_α_eV_Å": 0}, "structure": {"cell": {"a": 5.59, "b": 8.131, "c": 8.251, "alpha": 69.98, "beta": 81.96, "gamma": 83.56}, "sites": [["C", "2i", 0.0774, 0.2381, 0.3428], ["C", "2i", 0.0751, 0.4165, 0.3166], ["C", "2i", 0.0932, 0.2725, 0.8059], ["C", "2i", 0.1058, 0.467, 0.769], ["C", "2i", 0.104, 0.8261, 0.7136], ["C", "2i", 0.2864, 0.5323, 0.8256], ["C", "2i", 0.2865, 0.711, 0.7972], ["C", "2i", 0.3281, 0.1661, 0.8321], ["C", "2i", 0.3882, 0.0523, 0.9847], ["H", "2i", 0.0311, 0.7794, 0.0764], ["H", "2i", 0.0138, 0.2547, 0.6994], ["H", "2i", 0.1039, 0.9655, 0.6914], ["H", "2i", 0.2158, 0.4658, 0.3624], ["H", "2i", 0.2211, 0.1494, 0.4073], ["H", "2i", 0.2518, 0.041, 0.0948], ["H", "2i", 0.4288, 0.4431, 0.8916], ["H", "2i", 0.4296, 0.7607, 0.84], ["Cl", "2i", 0.4699, 0.7999, 0.3562]], "relaxed_in": "r²SCAN+rVV10", "starting_structure": "a measured one from the Crystallography Open Database"}, "ground_state": {"method": "r²SCAN+rVV10", "program": "dft", "energy_above_hull_meV_per_atom": 159, "magnetic_order": "none"}, "notes_on_the_results": {"notes": ["Without the coupling, neither edge is a threefold level that lies clear of the other bands, so no split-off energy is given."]}, "run_times": {"this_property": ["r²SCAN single point, 2 runs (36 atoms): 7 s (36 k-points) and 12 s (112 k-points) on 16 vCPUs (AMD EPYC).", "r²SCAN single point with band energies, 3 runs (36 atoms, 36 k-points): from 8 s (bands at 30 k-points) to 10 s (bands at 137 k-points) on 16 vCPUs (AMD EPYC), summing to 27 s.", "r²SCAN+SOC single point with band energies (36 atoms, 36 k-points, with a search for the band edges over many further k-points): 17 s on 16 vCPUs (AMD EPYC).", "Together these used 17 vCPU-minutes."]}}